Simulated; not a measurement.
{"material": "amorphous SiO₂/largely crystalline HfO₂ with an oxide layer of 75% Zr and 25% Lu", "family": "dipole layers between amorphous silica and largely crystalline hafnia", "design": {"dopant": "Zr", "codopant": "Lu", "share": 25}, "added_cations_1e14_per_cm2": {"Lu": 1.81, "Zr": 5.44}, "method": "Learned potentials made this structure. NEP89 quenched the two films, and PET-MAD relaxed them, and then, with every mass set to 25 u, melted the middle of the stack at 5000 K, held it at 3200 K for 4.5 ps, cooled it to 1400 K in 9 ps and then to 100 K, and relaxed it. r²SCAN at 500 eV (PAW, Γ point, dipole correction) then relaxed it for up to 12 steps, towards 0.12 eV/Å. Atoms tagged 0 stayed where the potentials put them, and those tagged 2 moved as one body. The undoped stacks' and crystalline oxides' values were calculated beforehand in the DFT code, with the same PAW files. A threshold shift is the vacuum step of a blank, which is the same stack with a layer of HfO₂, less this stack's.", "check_against_measurements": "This method missed its check: for six elements, differences between mean shifts were 0.32 V off, where 0.25 was allowed and predicting no change gives 0.44. That supports a large change's direction, and not its size. The other quantities are unchecked. No measured shift was compared for Lu. No measured shift was compared for Zr.", "limits": "There is no silicon channel, gate metal or fixed charge, and the layer was put at the interface by hand. The potentials have no explicit long-range electrostatics. PET-MAD's energies favour large dipoles more than r²SCAN's do, so it probably exaggerates differences between layers. The slab's free faces can set its gap. The melt's height is fixed by an assumed volume for each oxide, which the added thickness mostly repeats.", "note": "This is one small glass. Its step scatters from glass to glass by 0.6 to 1.2 V, depending on the layer, so only the mean of many is a prediction. A state's shares are as the DFT code divides it among the atoms, and another division would give other shares.", "zero_of_the_shifts": "The blank only adds HfO₂ to HfO₂, which should shift nothing, yet its vacuum step lies 0.26 ± 0.05 V from that of the stack with no layer, for an unknown cause. So the zero of these shifts is unsure by about that much, and those from the blank were mostly more negative than the measured ones. This layer's mean shift is negative from the blank and positive from the stack with no layer, so the calculation doesn't show which way it moves a threshold.", "threshold_shift_of_all_cells_V": {"mean": -0.093, "standard_error": 0.061, "cells": 127, "mean_from_the_stack_with_no_layer": 0.165}, "r2SCAN": {"vacuum_step_hafnia_less_silica_eV": -2.224, "slab_gap_eV": 3.575, "highest_filled_state_shares": {"O": 0.91, "Si": 0.04, "Hf": 0.0, "Lu": 0.05, "Zr": 0.0}, "lowest_empty_state_shares": {"O": 0.39, "Si": 0.0, "Hf": 0.61, "Lu": 0.0, "Zr": 0.0}, "threshold_shift_V": 0.807, "largest_force_left_eV_per_angstrom": 0.076, "dopants": {"Lu": {"effective_coordination_number": 4.77, "oxygen_bond_angstrom": 2.188, "share_of_its_oxygens_on_Si": 0.55, "share_of_its_oxygens_on_Hf": 0.36}, "Zr": {"effective_coordination_number": 5.39, "oxygen_bond_angstrom": 2.092, "share_of_its_oxygens_on_Si": 0.38, "share_of_its_oxygens_on_Hf": 0.59}}, "Si_O_Si_bridges": 41, "oxygens_on_one_Si": 14, "O_O_bonds": 0}, "structure_from_the_learned_potentials": {"cell_angstrom": [10.5, 10.5, 29.0], "elements": "O O O O O O Si O O O O O Si Si O O Si O O Si O O Si Si O O O Si O Si Si O O O O O Si O O O Si O O Si Si Si O Si Si Si Si Si O O Si Si O O O O O Si O O Si O O O O O O O Hf O Hf Hf O Hf Hf Hf O Hf O O O O O O O Hf Hf O Hf Hf O O O O Hf O O O Hf O O O O Hf O O O O O Hf O O O Hf Hf Hf O Hf O O O Hf Hf O O O O O O O O O O Hf Hf O O O Hf O O O O Lu O O Lu O O Zr O O O O O Zr O Zr Zr O Zr Zr O", "tags": "11011101000011110100001111110101011001101010001011111001111110011000000121112121222212212121211121221121211211122111211112222122112212222121112211111111111111111111111", "positions_angstrom": [[8.679, 4.196, 11.028], [1.824, 10.479, 12.814], [5.738, 10.232, 6.14], [4.678, 6.84, 13.542], [3.281, 1.822, 14.751], [6.199, 3.263, 10.966], [6.43, 6.566, 7.368], [10.379, 6.124, 11.438], [1.25, 0.537, 7.253], [0.655, 1.933, 5.132], [3.642, 8.702, 6.578], [6.142, 5.999, 8.89], [3.981, 6.251, 14.958], [5.189, 6.922, 9.833], [10.054, 1.316, 8.935], [4.62, 1.254, 10.343], [0.728, 7.141, 7.769], [2.259, 1.9, 9.265], [9.621, 7.134, 5.222], [8.644, 1.46, 8.107], [10.139, 5.967, 7.526], [3.02, 0.403, 5.46], [3.592, 6.72, 12.259], [7.488, 0.698, 12.343], [7.611, 9.72, 11.8], [5.899, 1.193, 12.622], [8.8, 7.885, 10.358], [8.759, 5.523, 14.856], [0.461, 9.756, 5.027], [7.48, 8.212, 11.247], [0.999, 1.764, 8.289], [4.508, 6.141, 11.053], [2.16, 6.698, 7.116], [0.821, 7.348, 9.352], [2.694, 7.067, 15.465], [4.944, 6.432, 6.653], [1.363, 0.512, 5.636], [7.804, 2.604, 8.934], [8.217, 1.018, 13.742], [7.773, 0.113, 7.881], [3.386, 0.728, 9.462], [8.379, 9.39, 5.71], [6.958, 6.477, 18.434], [7.14, 9.61, 6.767], [4.124, 10.233, 6.517], [3.674, 7.267, 7.288], [3.849, 2.935, 12.262], [10.28, 2.947, 6.117], [10.363, 7.507, 10.651], [9.422, 1.204, 14.772], [2.019, 9.397, 11.626], [7.737, 2.996, 10.509], [0.61, 3.626, 12.076], [0.056, 8.493, 7.173], [9.87, 8.713, 5.72], [5.051, 2.261, 11.536], [8.185, 1.637, 11.267], [0.549, 8.727, 11.457], [3.532, 9.7, 14.705], [7.164, 5.102, 14.85], [5.102, 6.879, 20.321], [9.252, 5.818, 6.17], [8.962, 2.128, 6.655], [6.114, 8.143, 10.369], [9.937, 4.669, 11.98], [9.746, 4.379, 5.526], [3.961, 7.389, 8.884], [6.796, 8.162, 7.431], [7.65, 5.815, 6.575], [4.055, 0.388, 8.011], [0.745, 3.134, 7.433], [2.597, 10.038, 10.232], [5.209, 6.634, 22.443], [8.802, 6.789, 20.316], [3.553, 8.607, 16.507], [6.967, 7.932, 19.875], [5.208, 2.75, 23.916], [10.473, 8.175, 19.802], [3.458, 4.046, 23.546], [0.179, 3.131, 16.581], [1.709, 2.751, 23.918], [6.96, 9.298, 23.544], [10.459, 0.268, 22.158], [6.958, 2.797, 21.962], [3.909, 1.929, 18.098], [5.211, 8.003, 23.914], [5.208, 10.443, 23.968], [8.776, 2.105, 15.999], [3.457, 2.796, 21.961], [8.872, 5.482, 18.605], [3.459, 9.297, 23.544], [8.53, 9.284, 19.875], [6.956, 4.047, 23.546], [10.292, 2.864, 19.88], [5.575, 9.335, 19.597], [3.216, 4.427, 18.497], [3.459, 0.269, 22.154], [5.165, 10.038, 16.601], [8.707, 6.633, 22.444], [10.462, 8.047, 21.958], [10.45, 9.624, 18.251], [8.691, 1.595, 20.317], [10.459, 9.294, 23.545], [1.746, 1.948, 20.046], [3.46, 5.519, 22.157], [0.29, 2.08, 14.528], [0.082, 4.194, 18.397], [1.708, 6.633, 22.442], [6.361, 9.388, 14.26], [8.718, 4.166, 20.22], [10.131, 10.273, 15.083], [8.709, 8.002, 23.915], [8.708, 10.444, 23.973], [7.025, 2.931, 19.826], [3.097, 8.227, 11.971], [3.358, 9.803, 18.397], [10.46, 2.794, 21.964], [5.197, 0.389, 18.413], [1.558, 0.314, 18.328], [3.644, 2.997, 19.8], [5.212, 1.626, 20.303], [5.21, 1.384, 22.443], [3.46, 8.046, 21.959], [1.708, 5.192, 23.969], [5.208, 5.193, 23.971], [4.933, 5.658, 18.482], [1.709, 1.383, 22.446], [8.71, 2.752, 23.919], [10.215, 1.626, 18.255], [5.395, 4.18, 19.882], [8.705, 5.192, 23.972], [6.957, 5.519, 22.156], [1.699, 6.999, 20.286], [6.962, 8.047, 21.958], [1.708, 8.001, 23.913], [6.961, 0.271, 22.156], [1.71, 10.442, 23.971], [3.281, 8.268, 19.887], [10.458, 4.047, 23.548], [5.31, 4.309, 17.021], [1.699, 9.524, 16.484], [8.14, 9.499, 17.023], [8.711, 1.384, 22.447], [10.456, 5.519, 22.158], [3.974, 4.65, 14.881], [1.727, 1.694, 16.804], [8.683, 7.15, 15.079], [2.267, 3.738, 13.342], [6.936, 1.419, 18.345], [9.457, 4.973, 13.543], [9.883, 8.532, 16.39], [1.72, 4.013, 15.756], [1.6, 9.516, 20.062], [1.777, 0.373, 14.782], [10.044, 7.088, 18.083], [7.318, 7.234, 12.525], [3.683, 7.271, 18.162], [9.297, 4.793, 16.215], [2.502, 5.732, 12.8], [3.515, 3.209, 16.35], [5.694, 2.125, 15.658], [5.116, 0.427, 14.695], [6.638, 7.504, 14.364], [5.151, 7.026, 15.9], [6.994, 3.522, 16.186], [8.63, 0.212, 18.437], [7.647, 3.867, 18.058]]}, "structure_after_r2SCAN": {"cell_angstrom": [10.5, 10.5, 29.0], "elements": "O O O O O O Si O O O O O Si Si O O Si O O Si O O Si Si O O O Si O Si Si O O O O O Si O O O Si O O Si Si Si O Si Si Si Si Si O O Si Si O O O O O Si O O Si O O O O O O O Hf O Hf Hf O Hf Hf Hf O Hf O O O O O O O Hf Hf O Hf Hf O O O O Hf O O O Hf O O O O Hf O O O O O Hf O O O Hf Hf Hf O Hf O O O Hf Hf O O O O O O O O O O Hf Hf O O O Hf O O O O Lu O O Lu O O Zr O O O O O Zr O Zr Zr O Zr Zr O", "tags": "11011101000011110100001111110101011001101010001011111001111110011000000121112121222212212121211121221121211211122111211112222122112212222121112211111111111111111111111", "positions_angstrom": [[8.78, 4.13, 11.056], [1.945, 10.316, 12.9], [5.738, 10.232, 6.14], [4.784, 6.668, 13.538], [3.449, 1.577, 14.821], [6.292, 3.176, 11.072], [6.43, 6.566, 7.368], [10.472, 6.071, 11.478], [1.25, 0.537, 7.253], [0.655, 1.933, 5.132], [3.642, 8.702, 6.578], [6.142, 5.999, 8.89], [4.105, 6.041, 14.949], [5.174, 6.886, 9.837], [10.057, 1.312, 8.928], [4.66, 1.227, 10.36], [0.728, 7.141, 7.769], [2.257, 1.848, 9.283], [9.621, 7.134, 5.222], [8.644, 1.46, 8.107], [10.139, 5.967, 7.526], [3.02, 0.403, 5.46], [3.652, 6.583, 12.289], [7.611, 0.583, 12.344], [7.704, 9.615, 11.775], [6.018, 1.049, 12.647], [8.844, 7.774, 10.35], [8.889, 5.27, 14.896], [0.461, 9.756, 5.027], [7.529, 8.104, 11.245], [0.999, 1.764, 8.289], [4.498, 6.04, 11.023], [2.16, 6.698, 7.116], [0.848, 7.317, 9.353], [2.833, 6.845, 15.523], [4.944, 6.432, 6.653], [1.363, 0.512, 5.636], [7.819, 2.578, 8.98], [8.384, 0.803, 13.746], [7.773, 0.113, 7.881], [3.412, 0.701, 9.482], [8.379, 9.39, 5.71], [7.134, 6.141, 18.51], [7.14, 9.61, 6.767], [4.124, 10.233, 6.517], [3.674, 7.267, 7.288], [3.962, 2.794, 12.375], [10.28, 2.947, 6.117], [10.413, 7.444, 10.664], [9.569, 0.957, 14.806], [2.09, 9.291, 11.65], [7.819, 2.935, 10.561], [0.748, 3.546, 12.031], [0.056, 8.493, 7.173], [9.87, 8.713, 5.72], [5.149, 2.149, 11.596], [8.293, 1.572, 11.306], [0.596, 8.67, 11.476], [3.689, 9.468, 14.774], [7.31, 4.815, 14.878], [5.286, 6.533, 20.401], [9.252, 5.818, 6.17], [8.962, 2.128, 6.655], [6.121, 8.067, 10.43], [10.064, 4.588, 11.978], [9.746, 4.379, 5.526], [3.961, 7.389, 8.884], [6.796, 8.162, 7.431], [7.65, 5.815, 6.575], [4.055, 0.388, 8.011], [0.745, 3.134, 7.433], [2.678, 9.993, 10.294], [5.397, 6.27, 22.515], [8.995, 6.43, 20.391], [3.736, 8.341, 16.562], [7.15, 7.593, 19.944], [5.397, 2.386, 23.988], [10.661, 7.828, 19.867], [3.647, 3.682, 23.618], [0.338, 2.846, 16.64], [1.897, 2.387, 23.991], [7.148, 8.933, 23.616], [10.647, -0.097, 22.23], [7.147, 2.432, 22.034], [4.127, 1.652, 18.143], [5.4, 7.638, 23.986], [5.397, 10.079, 24.04], [8.924, 1.825, 16.051], [3.645, 2.432, 22.034], [9.044, 5.151, 18.686], [3.647, 8.933, 23.616], [8.72, 8.925, 19.959], [7.145, 3.682, 23.618], [10.468, 2.519, 19.942], [5.773, 8.99, 19.631], [3.388, 4.125, 18.615], [3.647, -0.096, 22.226], [5.337, 9.779, 16.646], [8.895, 6.269, 22.516], [10.651, 7.683, 22.03], [10.63, 9.292, 18.338], [8.885, 1.239, 20.395], [10.648, 8.93, 23.617], [1.928, 1.602, 20.108], [3.648, 5.155, 22.229], [0.44, 1.848, 14.581], [0.239, 3.867, 18.47], [1.897, 6.268, 22.514], [6.527, 9.198, 14.278], [8.893, 3.814, 20.3], [10.28, 10.035, 15.16], [8.898, 7.638, 23.987], [8.897, 10.079, 24.045], [7.212, 2.587, 19.893], [3.128, 8.082, 11.998], [3.543, 9.509, 18.479], [10.648, 2.43, 22.036], [5.377, 0.074, 18.471], [1.729, -0.004, 18.382], [3.831, 2.654, 19.86], [5.386, 1.268, 20.377], [5.398, 1.019, 22.516], [3.648, 7.682, 22.032], [1.897, 4.828, 24.041], [5.397, 4.828, 24.043], [5.093, 5.329, 18.578], [1.897, 1.019, 22.518], [8.898, 2.388, 23.991], [10.373, 1.302, 18.31], [5.585, 3.824, 19.946], [8.894, 4.828, 24.044], [7.146, 5.155, 22.228], [1.895, 6.648, 20.356], [7.151, 7.683, 22.031], [1.897, 7.637, 23.985], [7.15, -0.093, 22.228], [1.898, 10.078, 24.044], [3.468, 7.938, 19.952], [10.646, 3.682, 23.62], [5.478, 4.063, 17.068], [1.864, 9.258, 16.561], [8.313, 9.149, 17.119], [8.899, 1.02, 22.519], [10.645, 5.155, 22.23], [4.106, 4.439, 14.941], [1.901, 1.425, 16.886], [8.799, 6.894, 15.139], [2.333, 3.56, 13.406], [7.131, 1.074, 18.427], [9.615, 4.81, 13.565], [10.067, 8.229, 16.439], [1.87, 3.744, 15.829], [1.784, 9.17, 20.128], [1.941, 0.138, 14.863], [10.209, 6.764, 18.143], [7.418, 7.108, 12.519], [3.886, 6.974, 18.222], [9.443, 4.508, 16.239], [2.607, 5.585, 12.917], [3.695, 2.956, 16.39], [5.864, 1.882, 15.714], [5.271, 0.204, 14.737], [6.776, 7.311, 14.367], [5.294, 6.826, 15.877], [7.166, 3.268, 16.236], [8.816, -0.133, 18.523], [7.818, 3.538, 18.128]]}, "run_times": ["melt and quench of 2 cells with the learned potential PET-MAD, 64 runs (167 atoms): 2,313 to 8,141 s each on 4 vCPUs (AMD EPYC, Intel Xeon).", "r²SCAN relaxation, 128 runs (167 atoms): 123 to 738 s each on 16 vCPUs (AMD EPYC, Intel Xeon).", "HSE06 single point, 4 runs (167 atoms): 659 to 696 s each on 16 vCPUs (AMD EPYC)."]}